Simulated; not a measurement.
{"formula": "LaHfCo6B4", "space_group": "Pmmm", "property": "orbital make-up of the electronic states", "method": {"name": "r²SCAN, with Löwdin's projections of the states", "program": "our DFT code", "known_error": "In our tests on 61 crystals, our DFT code and VASP agreed within 0.05 eV on a centre and 1 point on a share nine times in ten, but another choice of orbitals often changes a share by 10 to 60% of itself, and typically moves a centre by 0.1 eV, or by 0.3 for an early metal's d and 0.7 for a metal's p."}, "notes": ["Our DFT code projects the states on free atoms' orbitals, made orthogonal by Löwdin's method, and our own script averages over energy, so counts and shares are approximate.", "A shell's centre is the mean energy of the middle 80% of its filled states, over all its element's atoms, and its marks are the means around their 10% and 90% points. Its count includes its share of the bonds, so a formally empty shell has one too.", "Energies are from the Fermi level, and states are counted down to −12 eV, or −17 for La 5d, Hf 5d and B 2p. A shell may have gaps between its marks, so its centre is a mean and needn't be a level. Weight in a distant band can pull a mark far out, and the centre too.", "Densities of states are of both spins, and are converged to about 5%, except beside narrow peaks and in dips. Those at the Fermi level are averaged over about 0.1 eV, so beside a steep edge they take in its tail.", "The rest of the states lies in shells that aren't named, such as most elements' outer s, or in no orbital, as between the atoms. Most metals' empty p shells aren't projected on, so their neighbours' counts and shares take in part of that weight.", "The d shell of La is wide enough to take in part of the neighbours' states, so its weight in the filled states and at the Fermi level can be too high.", "The f shell of La is empty in the free atom, so its count is mixed in from other states, and its weight in the filled states and at the Fermi level depends much on the projection.", "These states are calculated without spin–orbit coupling, which would split Hf 5d.", "The remaining notes are on the crystal's structure and ground state.", "r²SCAN puts the magnetic metals Cr, Fe and Co too low in energy beside many of their compounds, so one that has been made can seem unstable, most of all where that element is among its competing phases.", "r²SCAN can give a metal moments that are too large, or that the real one lacks, and can choose the wrong order."], "values": {"filled_shells": {"La 5d": {"electrons_per_atom": 2.5, "centre_eV": -3.4, "lower_mark_eV": -9.0, "upper_mark_eV": -1.0}, "La 4f": {"electrons_per_atom": 0.3, "centre_eV": -2.02, "lower_mark_eV": -5.0, "upper_mark_eV": -0.6}, "Hf 5d": {"electrons_per_atom": 2.9, "centre_eV": -3.08, "lower_mark_eV": -7.1, "upper_mark_eV": -0.8}, "Co 3d": {"electrons_per_atom": 7.8, "centre_eV": -2.39, "lower_mark_eV": -4.7, "upper_mark_eV": -1.0}, "B 2p": {"electrons_per_atom": 2.6, "centre_eV": -4.15, "lower_mark_eV": -7.2, "upper_mark_eV": -1.5}}, "states_at_the_fermi_level_per_eV_per_atom": 0.21, "mean_states_per_eV_per_atom_in_ranges_from_the_fermi_level": {"−1.5 to 0 eV": 0.89, "−0.3 to 0 eV": 0.29, "0 to 0.3 eV": 0.26, "0 to 1.5 eV": 0.6}, "shares_at_the_fermi_level_percent": {"Co 3d": 51, "Hf 5d": 22, "B 2p": 13, "La 5d": 4, "La 4f": 1, "the rest": 8}, "states_at_the_fermi_level_per_eV_per_atom_of_its_element": {"La 5d": 0.11, "La 4f": 0.029, "Hf 5d": 0.57, "Co 3d": 0.22, "B 2p": 0.083}}, "structure": {"cell": {"a": 2.939, "b": 5.036, "c": 8.727}, "sites": [["La", "1a", 0, 0, 0], ["Hf", "1g", 0, 0.5, 0.5], ["Co", "1d", 0.5, 0, 0.5], ["Co", "1f", 0.5, 0.5, 0], ["Co", "4v", 0.5, 0.2567, 0.2625], ["B", "2q", 0, 0, 0.3392], ["B", "2r", 0, 0.5, 0.1735]], "relaxed_in": "r²SCAN", "starting_structure": "a calculated one, made by putting other elements into a structure from the Materials Project or the Crystallography Open Database and relaxing it with the learned potential PET-OMat"}, "ground_state": {"method": "r²SCAN", "program": "our DFT code", "energy_above_hull_meV_per_atom": 85, "magnetic_order": "antiferromagnetic"}, "notes_on_the_results": {"notes": ["Within 1.5 eV of the Fermi level the density of states, per eV and atom and averaged over about 0.1 eV, is highest (1.86) at the lower end of that range. Within 1.5 eV of the Fermi level it is lowest (0.21) at +0.05 eV."]}, "run_times": {"this_property": ["Our DFT code, r²SCAN single point with density of states (24 atoms, 192 k-points, 1,408-point k-mesh for the density of states, spin-polarised): 6.3 min on 16 vCPUs (AMD EPYC)."]}}